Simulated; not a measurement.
{"step": "CH3CH2I* → C2H5* + I*", "covered_by": "cymene*, 1 in the cell, or 0.6 a nm²", "abbreviations": {"cymene": "p-cymene, C10H14"}, "face": "Ru(0001)", "about": "Part of a network of reactions for the thermal atomic layer deposition of Ru on itself. The slab was cut from the crystal at rev-vdW-DF2's lattice (a = 2.711, c = 4.276 Å), and is 6.4 Å thick, with its lowest 50% of atoms held. In rev-vdW-DF2's tests of this slab with Cl, CO and an adatom, a finer k-mesh than the energies' moved an energy of adsorption by up to 0.01 eV (0.5%), a wider cell (where the site was the same) by 0.01 eV (0.6%), and more held layers by 0.07 eV (3.3%), where the percentages are of those energies' mean size.", "method": "Plane-wave PAW DFT in our DFT code. rev-vdW-DF2 made the structures and vibrations, from starts that learned potentials proposed, and r²SCAN+rVV10, optB88-vdW and RPBE are single points on those structures. optB88-vdW is close kin to rev-vdW-DF2, so their agreement shows little. RPBE has no dispersion, so it binds large fragments too weakly, to the slab and to each other. A star marks what is adsorbed. Energies are electronic, with no zero-point energy unless they say so. PET-MAD ran with D3 dispersion. The slab is Ru100, with its lowest 50 atoms held, in a cell of 1.59 nm² by 25 Å, with a dipole correction. Its k-mesh is 2×2 shifted for structures and 3×3 shifted for energies, which are extrapolated from a Gaussian smearing of 0.2 eV. Each energy had a search for lower electronic states. rev-vdW-DF2's also tested for a magnet, and the other methods have spin only where it found one. In a bond or a structure the slab's atoms are marked (s) and the layer's (l), and z is from the slab's highest atom under the layer alone. Atoms count as bonded within 1.22 times the sum of their covalent radii plus 0.1 Å, and hollows of different stacking aren't told apart. Wavenumbers are with the slab held still, so by the reduced mass the stretch of a bond to one of its atoms is too low, by up to about half where that atom is much the lighter. The layer is held still too, so the stretch of a heavy atom's bond to one of its light atoms can be several times too low. The layer's copies are spectators, and whatever the equation names is added to them. Every structure has that same count, which stay whole on the slab but are arranged anew, and its energy is taken against the layer alone, as its own search arranged it, which needn't be the lowest way. What is added can squeeze the spectators into the rest of a small cell, which can cost more than on a wide face at this coverage. Only a metal atom that is added, bare or in a complex, may bond to spectators, and not if one of its ligands is their like. Any other bond to one counts as another species, and so as another step. Whether such a layer would form, or last at a process's temperature, isn't tested here. Each reactant and product is at its lowest found, in a cell of its own with the whole layer.", "the_layer_alone_in_rev-vdW-DF2": {"copies_by_their_bonds": {"C to 1 Ru (×5); H to 1 Ru": 1}}, "search": "The learned potential PET-MAD began 18 scans and 40 guesses with the bonds half made, tried tops in 112 further arrangements of the spectators, and refined the lowest. DFT tried 3 of its lowest paths, and a lower one may exist. Moves between sites, of the spectators too, are taken to be faster than the step.", "known_errors": ["Against 15 barriers of small molecules on Ru, Rh, Ir and NiAl, derived from measurements (three are those of functionals that match molecular beams, one of them RPBE), the mean absolute error was 0.41 eV (46% of the mean size) in rev-vdW-DF2, 0.50 (55%) in r²SCAN+rVV10, 0.35 (39%) in optB88-vdW and 0.16 (18%) in RPBE. On average rev-vdW-DF2 put the 7 from the gas 0.56 eV (77%) too low, the 5 splittings on the surface 0.29 eV (31%) too low and the 3 recombinations 0.28 eV (22%) too high. In rev-vdW-DF2, 29 differences between them of over 0.2 eV (0.87 on average) were 58% off, and 86% had the right sign. So rev-vdW-DF2 missed our pass mark (0.2 eV and 25%, with differences under 50% off and 85% right in sign). RPBE met it. Trends between faces are barely tested. No measured case had a halogen, a precursor or a large ligand, or was on Mo or a silicide.", "That check is of clean faces. Among spectators only two values were checked, water's binding among O on Ru and CO's barrier to burning among O on Rh (with 0.44 of a layer, against the measured 0.5), and the mean absolute error was 0.18 eV (20% of the mean size) in rev-vdW-DF2, 0.33 (37%) in r²SCAN+rVV10, 0.18 (21%) in optB88-vdW and 0.27 (30%) in RPBE. These are too few for a pass.", "A lower arrangement may exist. A fragment that is no step's reactant has seldom had such a start.", "Of 161 random states and tops on covered faces, a search twice as long from another seed found one lower by over 0.1 eV for 29 (18%), by 1.12 eV at most, and only a higher one for 25. It found one for 1 of the 2 that had none.", "In 14 random cases with no spin in the narrower cells, VASP's r²SCAN+rVV10 gave the saddles' heights over their two ends within 0.008 eV of this program's on average (1.0% of their mean size), and 0.04 eV at worst."], "outcome": "The top is a saddle that was converged on DFT's forces, with a negative curvature along its mode. DFT relaxations from its two sides gave the structures before and after it. Those could stop at 0.05 eV/Å, so either may be a shelf and no true minimum.", "top_above_the_reactants_eV": {"covered": {"rev-vdW-DF2": 0.41, "r²SCAN+rVV10": 0.41, "optB88-vdW": 0.43, "RPBE": 0.61, "range": "0.20 eV, 43% of their mean size (0.02 eV without RPBE)"}, "clean": {"rev-vdW-DF2": 0.1, "r²SCAN+rVV10": 0.13, "optB88-vdW": 0.11, "RPBE": 0.16}}, "top_above_the_free_molecule_eV": {"covered": {"rev-vdW-DF2": -0.92, "r²SCAN+rVV10": -1.11, "optB88-vdW": -0.91, "RPBE": 0.32, "range": "1.43 eV, 175% of their mean size (0.20 eV without RPBE)", "signs": "differ, but only by RPBE's"}, "clean": {"rev-vdW-DF2": -1.33, "r²SCAN+rVV10": -1.51, "optB88-vdW": -1.28, "RPBE": -0.28}}, "top_above_the_products_eV": {"covered": {"rev-vdW-DF2": 1.94, "r²SCAN+rVV10": 2.14, "optB88-vdW": 1.84, "RPBE": 1.87, "range": "0.30 eV, 15% of their mean size (0.30 eV without RPBE)"}, "clean": {"rev-vdW-DF2": 1.74, "r²SCAN+rVV10": 1.97, "optB88-vdW": 1.63, "RPBE": 1.49}}, "reaction_energy_eV": {"covered": {"rev-vdW-DF2": -1.53, "r²SCAN+rVV10": -1.73, "optB88-vdW": -1.42, "RPBE": -1.27, "range": "0.46 eV, 31% of their mean size (0.31 eV without RPBE)", "signs": "agree"}, "clean": {"rev-vdW-DF2": -1.63, "r²SCAN+rVV10": -1.84, "optB88-vdW": -1.51, "RPBE": -1.32}}, "rise_of_the_top_from_the_clean_face_eV": {"rev-vdW-DF2": 0.4, "r²SCAN+rVV10": 0.4, "optB88-vdW": 0.38, "RPBE": 0.6, "range": "0.22 eV, 49% of their mean size (0.02 eV without RPBE)", "signs": "agree"}, "rates": {"about": "By transition-state theory, at kT/h over the highest in free energy of the top and the two sides, with no tunnelling, diffusion or count of equivalent paths. Where two fragments meet, a constant is per site, and is to be multiplied by both coverages. The adsorbate's atoms vibrate harmonically on a rigid slab, with imaginary modes and those under 50 cm⁻¹ raised to that, which understates the entropy of what is loosely bound. They leave out the layer's own vibrations and the entropy of its arrangements.", "°C": [200, 300, 400], "forward": {"rev-vdW-DF2_zero_point_change_to_the_top_eV": -0.09, "rev-vdW-DF2_prefactor_over_the_top_at_300_°C_per_s": "3.6e+12", "log10_rate_constant_per_s": {"rev-vdW-DF2": [9.1, 9.7, 10.2], "r²SCAN+rVV10": [9.0, 9.7, 10.2], "optB88-vdW": [8.9, 9.6, 10.1], "RPBE": [7.0, 8.0, 8.7], "range": [2.1, 1.7, 1.5], "range_without_RPBE": [0.2, 0.1, 0.1]}}, "backward": {"rev-vdW-DF2_zero_point_change_to_the_top_eV": -0.03, "rev-vdW-DF2_prefactor_over_the_top_at_300_°C_per_s": "2.2e+13", "log10_rate_constant_per_s": {"rev-vdW-DF2": [-7.2, -3.5, -1.0], "r²SCAN+rVV10": [-9.2, -5.3, -2.4], "optB88-vdW": [-6.1, -2.6, -0.2], "RPBE": [-6.4, -2.9, -0.4], "range": [3.1, 2.7, 2.2], "range_without_RPBE": [3.1, 2.7, 2.2]}}, "from_the_gas": {"about": "Of an ideal gas that is trapped at every collision, and then either leaves or takes this step, on 15 sites a nm². It assumes a free way to where the path begins, which may be a ready hole in the layer, so the real chance may be orders of magnitude lower.", "collisions_per_site_and_s_at_10_Pa": [6500.0, 5900.0, 5400.0], "log10_chance_per_collision_if_the_way_in_is_free": {"rev-vdW-DF2": [0.0, 0.0, 0.0], "r²SCAN+rVV10": [0.0, 0.0, 0.0], "optB88-vdW": [0.0, 0.0, 0.0], "RPBE": [-6.7, -6.1, -5.6], "range": [6.7, 6.1, 5.6], "range_without_RPBE": [0.0, 0.0, 0.0]}}}, "in_rev-vdW-DF2": {"apart": {"CH3CH2I*": "I to 3 Ru", "C2H5*": "C to 3 Ru; H to 1 Ru (×2)", "I*": "I to 3 Ru"}, "along_the_path": {"before": {"eV_against_the_top_on_the_structures_mesh": -0.35, "parting_C5–I8_Å": 2.3, "bonded": "I to 3 Ru"}, "top": {"eV_against_the_top_on_the_structures_mesh": 0.0, "parting_C5–I8_Å": 2.63, "bonded": "I to 3 Ru"}, "after": {"eV_against_the_top_on_the_structures_mesh": -1.74, "parting_C5–I8_Å": 4.16, "bonded": "C to 2 Ru; H to 1 Ru; I to 3 Ru"}}, "at_the_top": {"bonds_to_the_slab_Å": {"I8–Ru(s)": [2.64, 2.65, 2.95]}, "own_bonds_Å": {"C1–H2": 1.1, "C1–H3": 1.11, "C1–H4": 1.11, "C1–C5": 1.49, "C5–H6": 1.13, "C5–H7": 1.1, "C5–I8": 2.63}, "bader_charge_e": -0.13, "bader_charges_e": {"C1": 0.02, "H2": -0.0, "H3": 0.02, "H4": 0.0, "C5": -0.17, "H6": -0.02, "H7": 0.02, "I8": -0.0}, "work_function_eV": {"the_layer_alone": 4.25, "with_it": 3.94}, "wavenumbers_cm-1": "275i 43 65 81 104 128 146 195 222 529 776 878 987 1055 1126 1335 1356 1400 1406 2540 2829 2902 2980 3027", "to_the_nearest_spectators_Å": ["C1–H(l) 2.89"], "structure_Å": "C1 0.00 0.00 3.32; H2 -0.46 -0.43 4.23; H3 1.00 0.39 3.59; H4 0.18 -0.82 2.60; C5 -0.86 1.06 2.72; H6 -0.34 1.67 1.92; H7 -1.36 1.76 3.40; I8 -3.12 -0.16 2.15; Ru(s) -4.85 -1.14 -0.03; Ru(s) -3.49 1.25 -0.06; Ru(s) -2.09 -1.16 -0.07; H(l) 1.56 -2.29 4.14"}}, "notes": ["Some of the clean face's values are from a cell of another width."], "doubts": ["The barrier to getting through the layer from the gas has no estimate here, and may be what limits this step."], "run_times": ["a search for a fragment's layers with the learned potential PET-MAD (244 atoms): 3,726 s on 16 vCPUs (AMD EPYC).", "anneals by molecular dynamics, and relaxations with a learned potential, and not DFT (124 atoms): 136 s on one shared H100.", "relaxations with a learned potential, and not DFT (124 atoms): 2 s on one shared H100.", "rev-vdW-DF2 relaxation of a slab in our DFT code, 5 runs (124 atoms): 252 to 509 s each on 16 vCPUs (AMD EPYC).", "a run of our DFT code that needed more memory (124 atoms): 637 s on 16 vCPUs (AMD EPYC).", "rev-vdW-DF2 single point on a slab in our DFT code, with a search for lower electronic states (124 atoms): 344 s on 32 vCPUs (AMD EPYC).", "a search for a fragment's poses with the learned potential PET-MAD (108 atoms): 499 s on 16 vCPUs (AMD EPYC).", "a search for a step's saddles with the learned potential PET-MAD, 2 runs (108 to 132 atoms): 1,886 to 2,126 s each on 16 vCPUs (AMD EPYC, Intel Xeon).", "a search for a fragment's poses among spectators with the learned potential PET-MAD (132 atoms): 680 s on 16 vCPUs (AMD EPYC).", "rev-vdW-DF2 search for a saddle and its ends in our DFT code, with the learned potential PET-MAD choosing the steps (132 atoms): 2,401 s on 16 vCPUs (AMD EPYC).", "r²SCAN+rVV10 single point on a slab in our DFT code, with a search for lower electronic states, 2 runs (124 to 132 atoms): 345 to 354 s each on 16 vCPUs (AMD EPYC).", "optB88-vdW single point on a slab in our DFT code, with a search for lower electronic states, 2 runs (124 to 132 atoms): 95 to 151 s each on 16 vCPUs (AMD EPYC, Intel Xeon).", "RPBE single point on a slab in our DFT code, with a search for lower electronic states, 2 runs (124 to 132 atoms): 77 to 81 s each on 16 vCPUs (AMD EPYC, Intel Xeon).", "rev-vdW-DF2 single point on a slab in our DFT code, with a search for lower electronic states, 2 runs (124 to 132 atoms): 85 to 1,371 s each on 16 vCPUs (AMD EPYC, Intel Xeon).", "rev-vdW-DF2 force constants of an adsorbate by finite differences in our DFT code, 2 runs (132 atoms): 808 to 1,585 s each on 16 vCPUs (AMD EPYC, Intel Xeon)."]}